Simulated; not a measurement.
{"formula": "TaCr2", "space_group": "P6_3/mmc", "property": "dilute substitutional solute", "of": {"solute": "Si"}, "method": {"name": "r²SCAN supercell, relaxed in a fixed cell and corrected for its strain", "program": "dft", "known_error": "In pure non-magnetic metals, plain r²SCAN missed 22 measured heats of solution by 0.13 eV on average and up to 0.5, 32 changes of volume by 0.6 Å³ and up to 3.8, with transition metals' the worst, and 18 bindings with a vacancy by 0.07 eV and up to 0.2, and all three heats at saturation were 0.3 to 0.7 eV too high; no compound was checked."}, "notes": ["One atom of Si took the place of one of Cr or Ta in a supercell of 48 atoms that repeats every 9.4 Å, and the atoms were relaxed in the fixed cell. Each of three unlike sites was calculated.", "An element's sites are numbered in the order in which the structure lists them.", "The values leave out spin–orbit coupling.", "The remaining notes are on the crystal's structure and ground state.", "A real form can lie above another if it is made at high pressure or temperature. DFT can also misrank two forms, as r²SCAN puts rutile above anatase, and hcp Co above bcc.", "r²SCAN puts the magnetic metals Cr, Fe and Co too low in energy beside many of their compounds, so one that has been made can seem unstable, most of all where that element is among its competing phases."], "caution": "The crystal's structure or ground state is in some doubt; see the notes after the results.", "structure": {"cell": {"a": 4.868, "c": 7.996}, "sites": [["Ta", "4f", "1/3", "2/3", 0.06], ["Cr", "2a", 0, 0, 0], ["Cr", "6h", 0.8302, 0.6604, 0.25]], "relaxed_in": "r²SCAN", "starting_structure": "a measured one from the Crystallography Open Database"}, "values": {"replaces": "Cr", "site": ["Cr", "2a", 0, 0, 0], "heat_of_solution_from_its_element_eV": -2.07, "chemical_potential_of_the_replaced_atom_for_that_heat_from_its_element_eV": 0.0, "heat_of_solution_at_saturation_eV": -0.14, "change_of_volume_Å3_per_solute_atom": -1.1}, "ground_state": {"method": "r²SCAN", "program": "dft", "energy_above_hull_meV_per_atom": 72, "magnetic_order": "none"}, "notes_on_the_results": {"notes": ["Its heat of solution on Cr1 is −2.07 eV, counted from Si (space group Fd-3m), so dissolving it gives off heat. By these energies the host lies above a mixture of other phases, and so can't grow in equilibrium. The conditions that those would set stand in for its growth, with a chemical potential, counted from the element at 0 K, of 0.00 eV for Cr. The heat would be −1.94 eV on Cr2 and 0.22 eV on Ta. At saturation the heat on Cr1 is −0.14 eV, with chemical potentials, counted from the elements at 0 K, of −1.93 eV for Si and 0.00 eV for Cr, in equilibrium with elemental Cr, elemental Ta and solid Ta₃Si from the Materials Project. With little or no cost even then, it may dissolve far beyond the dilute limit, or form a compound that isn't listed. The host lies 69 meV per atom above its competing phases of other formulas, and is taken as level with them for the chemical potentials, which is a convention: setting them by the host and some of those phases could move a heat by many times that much.", "With the Si on Cr1, relaxing moves the nearest atoms: 6 Cr by 0.02 Å outwards; 6 Ta by 0.02 Å inwards. The Si stays on the site, and as nearest neighbours has 6 Cr at 2.48 Å and 6 Ta at 2.83 Å. By the cell's stress and the host's bulk modulus, each atom of Si would shrink the crystal by 1.1 Å³, or 8% of a mean atom's volume. This state has no moments, and no run started with one on the solute.", "On Cr2 the Si would change the volume by −0.7 Å³, and has 6 Cr at 2.43 to 2.49 Å and 6 Ta at 2.84 Å. On Ta it would change the volume by −5.8 Å³, and has 12 Cr at 2.82 to 2.85 Å and 4 Ta at 2.94 Å.", "No site between the atoms was calculated. Each cell was relaxed again after the Si had been pushed 0.3 Å off its place, so that no symmetry could hold it. That gained no more than 0.02 eV. A lower form may still have been missed. Zero-point motion and the entropy of vibrations are left out.", "The remaining notes are on the crystal's structure and ground state.", "Another structure of this formula, one from the Materials Project in space group Fd-3m, lies 12 meV per atom below the crystal."]}, "run_times": {"this_property": ["Choice of a supercell: 2 s on 16 vCPUs (Intel Xeon).", "r²SCAN single point, 3 runs (12 atoms, 864 k-points): 55 to 67 s each on 4 vCPUs (Intel Xeon), summing to 3.0 min.", "r²SCAN single point, 6 runs (48 atoms): from 74 s (3×3×3 k-mesh, spin-polarised) to 3.2 min (6×6×6 k-mesh) on 16 vCPUs (Intel Xeon), summing to 14 min.", "r²SCAN relaxation in a fixed cell, 9 runs (48 atoms, 3×3×3 k-mesh): from 25 s (4 steps) to 2.0 min (5 steps) on 16 vCPUs, summing to 8.7 min.", "Together these used 6.1 vCPU-hours.", "Its runs, timed or not, include those on the perfect crystal, but not any shared ones behind its elements' energies and its competing phases."]}}